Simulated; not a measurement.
{"formula": "CrFeB", "space_group": "C2/m", "property": "orbital make-up of the electronic states", "method": {"name": "r²SCAN, with Löwdin's projections of the states", "program": "our DFT code", "known_error": "In our tests on 61 crystals, our DFT code and VASP agreed within 0.05 eV on a centre and 1 point on a share nine times in ten, but another choice of orbitals often changes a share by 10 to 60% of itself, and typically moves a centre by 0.1 eV, or by 0.3 for an early metal's d and 0.7 for a metal's p."}, "notes": ["Our DFT code projects the states on free atoms' orbitals, made orthogonal by Löwdin's method, and our own script averages over energy, so counts and shares are approximate.", "A shell's centre is the mean energy of the middle 80% of its filled states, over all its element's atoms, and its marks are the means around their 10% and 90% points. Its count includes its share of the bonds, so a formally empty shell has one too.", "Energies are from the Fermi level, and states are counted down to −12 eV, or −17 for Cr 3d and B 2p. A shell may have gaps between its marks, so its centre is a mean and needn't be a level. Weight in a distant band can pull a mark far out, and the centre too.", "Densities of states are of both spins, and are converged to about 5%, except beside narrow peaks and in dips. Those at the Fermi level are averaged over about 0.1 eV, so beside a steep edge they take in its tail.", "The rest of the states lies in shells that aren't named, such as most elements' outer s, or in no orbital, as between the atoms. Most metals' empty p shells aren't projected on, so their neighbours' counts and shares take in part of that weight.", "The remaining notes are on the crystal's structure and ground state.", "r²SCAN puts the magnetic metals Cr, Fe and Co too low in energy beside many of their compounds, so one that has been made can seem unstable, most of all where that element is among its competing phases.", "r²SCAN can give a metal moments that are too large, or that the real one lacks, and can choose the wrong order."], "structure": {"cell": {"a": 8.103, "b": 2.913, "c": 5.778, "beta": 124.31}, "sites": [["Cr", "4i", 0.0909, 0, 0.3586], ["Fe", "4i", 0.3239, 0, 0.9186], ["B", "4i", 0.3779, 0, 0.3402]], "relaxed_in": "r²SCAN", "starting_structure": "a calculated one from the Alexandria database"}, "values": {"filled_shells": {"Cr 3d": {"electrons_per_atom": 5.2, "centre_eV": -2.44, "lower_mark_eV": -5.7, "upper_mark_eV": -0.5}, "Fe 3d": {"electrons_per_atom": 6.7, "centre_eV": -2.99, "lower_mark_eV": -5.2, "upper_mark_eV": -0.9}, "B 2p": {"electrons_per_atom": 2.7, "centre_eV": -4.72, "lower_mark_eV": -8.0, "upper_mark_eV": -2.0}}, "states_at_the_fermi_level_per_eV_per_atom": 0.51, "mean_states_per_eV_per_atom_in_ranges_from_the_fermi_level": {"−1.5 to 0 eV": 0.72, "−0.3 to 0 eV": 0.56, "0 to 0.3 eV": 0.51, "0 to 1.5 eV": 0.83}, "shares_at_the_fermi_level_percent": {"Cr 3d": 56, "Fe 3d": 35, "B 2p": 4, "the rest": 4}, "states_at_the_fermi_level_per_eV_per_atom_of_its_element": {"Cr 3d": 0.86, "Fe 3d": 0.53, "B 2p": 0.067}}, "ground_state": {"method": "r²SCAN", "program": "our DFT code", "energy_above_hull_meV_per_atom": 99, "magnetic_order": "antiferromagnetic"}, "notes_on_the_results": {"notes": ["Within 1.5 eV of the Fermi level the density of states, per eV and atom and averaged over about 0.1 eV, is highest (1.37) at +1.20 eV. Within 1.5 eV of the Fermi level it is lowest (0.48) at +0.10 eV."]}, "run_times": {"this_property": ["Our DFT code, r²SCAN single point with density of states (12 atoms, 845 k-points, 4,761-point k-mesh for the density of states, spin-polarised): 3.5 min on 16 vCPUs (Intel Xeon)."]}}